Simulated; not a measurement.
{"formula": "C5H8BrCuF2NO2", "space_group": "P2_1/m", "property": "band gap and magnetic moments under pressure", "method": {"name": "r²SCAN+rVV10, from cells of slightly less and more volume with the shape and atoms relaxed, at 0 K", "program": "dft", "known_error": "In our tests of r²SCAN on nine mostly stiff crystals without moments, the gap's dE/d ln V was on average 1.0 eV from the measured one and its dE/dP 7 meV per GPa, though a soft crystal's error per GPa can be many times that, and those tests say nothing of a magnet's slopes."}, "notes": ["Its molecules, chains or layers are only weakly bound to one another, so the modulus, and any slope per GPa, is rough.", "The remaining notes are on the crystal's structure and ground state.", "r²SCAN binds monovalent Cu in oxides too weakly against divalent Cu and the metal, by about 0.1 eV for each Cu atom in our test against measurement. So it makes Cu₂O unstable against CuO and Cu, though the real one is stable. r²SCAN binds monovalent Cu in halides too weakly against divalent Cu and the metal, by 0.3 to 0.5 eV for each Cu atom in our tests against measurement. So it makes the real CuCl, CuBr and CuI unstable, and halides with less Cu too stable.", "Without a U, the gap in r²SCAN+rVV10 of a compound with moments on an open d shell can be several times too narrow.", "r²SCAN+rVV10 can choose the wrong magnetic order, or give one to a crystal that really has none."], "caution": "Some of these results are doubtful; see the notes after them.", "structure": {"cell": {"a": 7.688, "b": 6.59, "c": 8.457, "beta": 105.67}, "sites": [["N", "2e", 0.136, 0.25, 0.1556], ["H", "2e", 0.308, 0.25, 0.8305], ["H", "2e", 0.3979, 0.25, 0.1391], ["H", "2e", 0.8659, 0.25, 0.1515], ["H", "2e", 0.984, 0.25, 0.6809], ["H", "4f", 0.1749, 0.569, 0.5784], ["H", "4f", 0.3791, 0.5688, 0.5775], ["Cu", "2e", 0.2196, 0.25, 0.4017], ["C", "2e", 0.0259, 0.25, 0.8141], ["C", "2e", 0.2076, 0.25, 0.8983], ["C", "2e", 0.258, 0.25, 0.0681], ["C", "2e", 0.9015, 0.25, 0.9062], ["C", "2e", 0.9594, 0.25, 0.0762], ["O", "4f", 0.2765, 0.0204, 0.5772], ["Br", "2e", 0.6523, 0.25, 0.7992], ["F", "2e", 0.4649, 0.25, 0.403], ["F", "2e", 0.9783, 0.25, 0.4185]], "relaxed_in": "r²SCAN+rVV10", "starting_structure": "a measured one from the Crystallography Open Database"}, "values": {"gap_slope_with_pressure_meV_per_GPa": 29.0, "gap_slope_with_log_volume_eV": -0.68, "least_direct_gap_slope_with_log_volume_eV": -0.78, "log_moment_slope_with_log_volume": -0.05, "hydrostatic_bulk_modulus_GPa": 23.5}, "ground_state": {"method": "r²SCAN+rVV10", "program": "dft", "energy_above_hull_meV_per_atom": 209, "band_gap_eV": 2.0, "magnetic_order": "antiferromagnetic"}, "notes_on_the_results": {"notes": ["With 2% less and more volume (steps of 0.02 in ln V), and the shape and atoms relaxed, in the same magnetic order, the pressure changes by +0.50 and −0.44 GPa, which is a bulk modulus of 23.5 GPa. Each 1% of volume changes a by 0.14%, b by 0.59% and c by 0.27%, and the angles too.", "The r²SCAN+rVV10 gap changes by +12 meV when squeezed and by −15 meV when stretched, so dE/d ln V is −0.68 eV and dE/dP is 29.0 meV per GPa.", "The least direct gap changes by +15 meV when squeezed and by −16 meV when stretched, so its dE/d ln V is −0.78 eV and its dE/dP is 33.2 meV per GPa.", "The integral of the spin density's size, which is 0.06 μB per atom, changes by +0.10% when squeezed and by −0.12% when stretched, so d ln m/d ln V is −0.05.", "A slope of under 1 eV in the volume is within the method's error, so even its sign is unsure."]}, "run_times": {"this_property": ["r²SCAN+rVV10 relaxation in a fixed cell, 7 runs (40 atoms, 100 k-points, spin-polarised): from 53 s (2 steps) to 3.5 min (5 steps) on 16 vCPUs (Intel Xeon), summing to 18 min.", "r²SCAN+rVV10 single point with band energies, 3 runs (40 atoms, 100 k-points, bands at 38 k-points, spin-polarised): 48 to 63 s each on 16 vCPUs (Intel Xeon), summing to 2.9 min.", "Together these used 5.5 vCPU-hours."]}}